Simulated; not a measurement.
{"formula": "LiNb3O8", "space_group": "P2_1/c", "property": "the electronic and static permittivities, Born charges and optical vibrations at Γ", "method": {"name": "the dielectric response, starting from the crystal as relaxed in PBEsol", "program": "our DFT code", "run_in": "PBEsol", "as_run": ["Our DFT code calculated the response to a field and the vibrations at Γ by perturbation theory in PBEsol, for the relaxed crystal. The k-mesh may be coarse for the vibrations. It wasn't refined further, since a small error in their forces would change the static permittivity by under 4%."], "by_quantity": ["birefringence: PBEsol, of the electrons alone, at long wavelengths; in size", "refractive index: PBEsol, of the electrons alone, at long wavelengths"], "in_general": "Perturbation theory gives the electronic permittivity and, except in most magnets, the Born charges. Where it can't take the ground state's functional, another stands in. Harmonic vibrations give the ions' part. Against measurements, r²SCAN's electronic permittivity was typically 5% off (HSE06's 2%), at worst 31% high or 66% low, and the top frequency 3%. Across 120 crystals, r²SCAN's static permittivity was typically 4% off below 20, and 21% above. Our DFT code gives the electrons' response and force constants. A repeat uses VASP. Our own scripts take slopes where runs give only forces or Berry phases, impose symmetry and sum rules, find the modes, and apply Gonze and Lee's formulas."}, "caution": "Some of these results are doubtful; see the notes after them.", "values": {"electronic_permittivity": 5.68, "static_permittivity": 35.6, "refractive_index": 2.384, "birefringence": 0.107, "lowest_optical_vibration_at_Γ_in_cm⁻¹": 58, "highest_vibration_at_Γ_without_the_longitudinal_shift_in_cm⁻¹": 887, "highest_vibration_at_Γ_with_the_longitudinal_shift_in_cm⁻¹": 895}, "structure": {"cell": {"a": 7.47, "b": 5.016, "c": 15.286, "beta": 107.39}, "sites": [["Li", "4e", 0.2406, 0.2427, 0.0798], ["Nb", "4e", 0.0172, 0.7417, 0.1645], ["Nb", "4e", 0.2511, 0.7454, 0.4249], ["Nb", "4e", 0.4924, 0.2347, 0.3316], ["O", "4e", 0.0009, 0.0643, 0.0989], ["O", "4e", 0.085, 0.5843, 0.784], ["O", "4e", 0.1486, 0.0683, 0.4511], ["O", "4e", 0.2365, 0.599, 0.155], ["O", "4e", 0.278, 0.0817, 0.8452], ["O", "4e", 0.3532, 0.6045, 0.5396], ["O", "4e", 0.415, 0.0688, 0.2173], ["O", "4e", 0.4609, 0.5783, 0.899]], "relaxed_in": "PBEsol", "starting_structure": "a measured one from the Crystallography Open Database"}, "notes_on_the_results": {"notes": ["Our DFT code calculated the response to a field and the vibrations at Γ by perturbation theory in PBEsol, for the relaxed crystal. The k-mesh may be coarse for the vibrations. It wasn't refined further, since a small error in their forces would change the static permittivity by under 4%.", "Electronic permittivity ε∞, with the ions held: 5.91 along b, and from 5.40 to 5.73 in the plane of a and c, with a mean of 5.68. Well below the gap and above the vibrations, the mean gives a refractive index of 2.384, and the birefringence is 0.107.", "Born charges in e, as means over directions, with their range over an element's sites: Li +1.36, Nb +6.27 to +7.53, O −2.83 to −2.47.", "Static permittivity, with the ions free and the cell held: 38.6 along b, and from 25.8 to 42.3 in the plane of a and c, with a mean of 35.6. Of the 29.9 that the ions add to the mean, 2.92 comes from the vibration at 230 cm⁻¹ (kinetic energy 65% O and 29% Nb) and 2.84 from that at 79 cm⁻¹ (86% Nb and 12% O). The polar vibrations' mean frequency, weighted by what each adds and taken over inverse squares, is 172 cm⁻¹.", "Optical vibrations at Γ, without the longitudinal shift, run from 58 to 887 cm⁻¹, and number 141. The lowest one's kinetic energy is 78% Nb and 22% O, and the highest one's 95% O. With the field that a long polar wave brings, the highest frequency in any direction is 895 cm⁻¹."]}, "run_times": {"this_calculation": ["Our DFT code, PBEsol DFPT Γ-point phonons, permittivity and Born charges with their ground state (48 atoms, 18 k-points, 18-point k-mesh for the density and further k-points of its own for the field's response): 2.4 min on 16 vCPUs (AMD EPYC)."]}}